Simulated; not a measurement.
{"formula": "SrCuSn", "space_group": "P-6m2", "property": "relaxed structure and formation energy", "method": {"name": "r²SCAN", "program": "dft", "known_error": "On alloys and other crystals with few anions or none in our tests, it missed measured formation enthalpies by 0.05 eV per atom and volumes by 1.5% on average. Its competing phases and elements may have used any of our builds. Put on one zero, their energies agreed within 0.13 meV per atom in nine of ten, but about one magnetic run in fifty ended in another state."}, "notes": ["The values with spin–orbit coupling rest on a further run, with no atom moved. All the others leave it out.", "The hull is built from a list of measured and predicted phases of these elements, in the same method. Most of those were relaxed by a learned potential and then loosely by DFT, which in a few left the potential's cell as it was.", "In our tests the cohesive energies of 22 transition metals missed by 0.4 eV per atom on average, and a compound carries its elements' errors in proportion.", "The states at the Fermi level are averaged over about 0.1 eV.", "The formation energy is relative to fcc Sr (ferromagnetic in r²SCAN, unlike the real metal; the moments lower that metal by about 8 meV per Sr atom), fcc Cu and grey Sn.", "r²SCAN puts grey tin, the reference for Sn, about 0.1 eV per atom too far below white tin, the metal (against the real difference in Mehl et al., arXiv:2010.07168). So a metal's formation energy can be about 0.1 eV too high for each Sn atom, as our fit to measured intermetallics also finds, with a wide scatter. That changes its energy above the hull only where elemental Sn is a competing phase."], "values": {"formation_energy_eV_per_atom": -0.446, "energy_above_hull_meV_per_atom": 83, "cohesive_energy_eV_per_atom": 3.43, "band_gap_eV": 0.0, "states_at_fermi_level_per_eV_per_atom": 0.41, "unenhanced_sommerfeld_coefficient_mJ_per_K2_per_mol_of_atoms": 0.97, "density_g_per_cm3": 5.68, "volume_Å3_per_atom": 26.32, "magnetic_order": "none", "formation_energy_with_spin_orbit_eV_per_atom": -0.449, "band_gap_with_spin_orbit_eV": 0.0, "states_at_fermi_level_with_spin_orbit_per_eV_per_atom": 0.41, "dimensions_of_bonding": 3, "is_polar": false, "nearest_neighbours_Å": {"Cu–Sn": 2.64, "Sr–Cu": 3.42}, "neighbours": {"Sr": "6 Cu at 3.42 Å and 6 Sn at 3.42 Å", "Cu": "3 Sn at 2.64 Å and 6 Sr at 3.42 Å", "Sn": "3 Cu at 2.64 Å and 6 Sr at 3.42 Å"}, "lowest_mixture_of_other_formulas": [{"formula": "SrSn", "space_group": "Cmcm", "share_of_atoms": 0.667, "formation_energy_eV_per_atom": -0.795, "structure_is_from": "the Materials Project"}, {"formula": "Cu", "share_of_atoms": 0.333}], "energy_above_that_mixture_meV_per_atom": 83}, "structure": {"cell": {"a": 4.581, "c": 4.344}, "sites": [["Sr", "1a", 0, 0, 0], ["Cu", "1d", "1/3", "2/3", 0.5], ["Sn", "1f", "2/3", "1/3", 0.5]], "relaxed_in": "r²SCAN", "before_relaxation": {"source": "a guess, made by putting other elements into a known structure and scaling its cell", "space_group": "P-6m2", "cell": {"a": 4.794, "c": 3.883}, "sites": [["Sr", "1a", 0, 0, 0], ["Cu", "1d", "1/3", "2/3", 0.5], ["Sn", "1f", "2/3", "1/3", 0.5]]}}, "notes_on_the_results": {"notes": ["DFT reaches this structure both by itself and after a learned potential has taken the relaxation's first steps. No distortion of lower symmetry was looked for, except any that an order of spins or orbitals brings, so the crystal may be unstable against one.", "Another structure of this formula, one built by analogy with a form of CaCuSn, in space group Imm2, lies 2 meV per atom below the crystal, which counts as a tie, and its volume is about 6% smaller.", "No lower state came from starting with parallel or opposed spins."]}, "run_times": {"relaxation_and_ground_state": ["The learned potential PET-MAD, first guess at the structure, which DFT may not use (3 atoms): 11 s on 4 vCPUs (Intel Xeon).", "r²SCAN single point, 9 runs: from 4 s (3 atoms, 8×8×8 k-mesh, light settings) to 20 s (6 atoms, 256 k-points, spin-polarised, light settings) on 4 vCPUs (AMD EPYC), summing to 86 s.", "r²SCAN relaxation, 3 runs (3 atoms): from 4 s (6×6×6 k-mesh, 2 steps) to 13 s (8×8×8 k-mesh, 6 steps) on 4 vCPUs (AMD EPYC), summing to 29 s.", "r²SCAN relaxation (3 atoms, 3,600 k-points, 7 steps): 16 s on 16 vCPUs (Intel Xeon).", "r²SCAN single point with band energies (3 atoms, 9×9×9 k-mesh, bands at 210 k-points): 10 s on 4 vCPUs (AMD EPYC).", "r²SCAN single point with density of states (3 atoms, 13×13×13 k-mesh): 12 s on 4 vCPUs (AMD EPYC).", "r²SCAN+SOC single point with density of states (3 atoms, 13×13×13 k-mesh): 13 s on 16 vCPUs (AMD EPYC).", "Together these used 18 vCPU-minutes."]}}